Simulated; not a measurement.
{"formula": "Ga2Se3", "space_group": "C2/m", "property": "spin–orbit splittings at the band edges", "method": {"name": "r²SCAN with spin–orbit coupling", "program": "dft", "known_error": "In our tests on 11 semiconductors with no atom heavier than tellurium, r²SCAN's split-off energies were typically 5% under the measured ones (in Carrier and Wei, arXiv:cond-mat/0403409), while its gaps are usually too narrow, and its spin splittings have had only one test against measurement (Sakano et al., arXiv:1205.3005)."}, "notes": ["The bands, and so the gap, were made self-consistent with spin–orbit coupling, with no atom moved.", "The crystal has an inversion, which with time reversal keeps every level twofold, so no band's spins are split.", "Coordinates of k are in the reciprocal axes of the conventional cell.", "The remaining notes are on the crystal's structure and ground state.", "The gap in r²SCAN+rVV10 is typically 20 to 30% too narrow, by our tests."], "caution": "The crystal's structure or ground state is in some doubt; see the notes after the results.", "values": {"r²SCAN_gap_without_the_coupling_eV": 1.59, "r²SCAN_gap_with_the_coupling_eV": 1.58, "valence_top_at": "near k = (0.58, 0, −0.41)", "conduction_bottom_at": "Γ", "valence_spin_splitting_meV": 0, "valence_spin_splitting_coefficient_α_eV_Å": 0, "conduction_spin_splitting_meV": 0, "conduction_spin_splitting_coefficient_α_eV_Å": 0}, "measured": ["Measured on Ga2Se3 (phase not stated): band gap 2.0 eV.", "Measured on Ga2Se3 (β, Cc): band gap 2.04 eV (77 K, indirect, electroabsorption).", "Measured on Ga2Se3 (phase not stated): band gap 1.98 eV."], "structure": {"cell": {"a": 13.476, "b": 3.69, "c": 10.163, "beta": 97.5}, "sites": [["Ga", "4i", 0.1668, 0, 0.414], ["Ga", "4i", 0.3253, 0, 0.9329], ["Se", "4i", 0.1393, 0, 0.9119], ["Se", "4i", 0.3479, 0, 0.4128], ["Se", "4i", 0.4089, 0, 0.7447]], "relaxed_in": "r²SCAN+rVV10", "starting_structure": "a calculated one from the Open Quantum Materials Database"}, "ground_state": {"method": "r²SCAN+rVV10", "program": "dft", "energy_above_hull_meV_per_atom": 91, "magnetic_order": "none"}, "notes_on_the_results": {"notes": ["Without the coupling, neither edge is a threefold level that lies clear of the other bands, so no split-off energy is given.", "The remaining notes are on the crystal's structure and ground state.", "The crystal lies 91 meV per atom above another structure of this formula, a measured one (COD 2020137) in space group Cc."]}, "run_times": {"this_property": ["r²SCAN single point, 2 runs (10 atoms): 13 s (160 k-points) and 15 s (40 k-points) on 4 vCPUs (AMD EPYC).", "r²SCAN single point with band energies (10 atoms, 40 k-points, bands at 99 k-points): 12 s on 16 vCPUs (Intel Xeon).", "r²SCAN single point with band energies (10 atoms, 40 k-points, bands at 25 k-points): 24 s on 4 vCPUs (AMD EPYC).", "r²SCAN+SOC single point with band energies (10 atoms, 40 k-points, with a search for the band edges): 3.3 min on 16 vCPUs (AMD EPYC).", "Together these used 60 vCPU-minutes."]}}